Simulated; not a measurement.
{"formula": "Y2NiRu", "space_group": "Fm-3m", "property": "magnetocrystalline anisotropy and orbital moments", "method": {"name": "r²SCAN with spin–orbit coupling, by second variation with a local stand-in for r²SCAN's exchange–correlation kernel in the spins' response", "program": "dft", "known_error": "We haven't tested its orbital moments against measurements."}, "notes": ["Orbital moments are means over a site's atoms, within atomic spheres, in second variation, and positive where parallel to the atom's spin.", "The finest k-mesh has 512 points, with 55 empty bands and a smearing of 0.1 eV.", "The remaining notes are on the crystal's structure and ground state.", "r²SCAN can give a metal moments that are too large, or that the real one lacks, and can choose the wrong order."], "caution": "The crystal's structure or ground state is in some doubt; see the notes after the results.", "values": {"anisotropy_constant_MJ_per_m3": null, "spin_magnetisation_T": 0.05, "orbital_moments_μB": {"spins along a": {"Y": -0.002, "Ni": 0.037, "Ru": 0.011}}}, "structure": {"cell": {"a": 6.778}, "sites": [["Y", "8c", 0.25, 0.25, 0.25], ["Ni", "4a", 0, 0, 0], ["Ru", "4b", 0.5, 0.5, 0.5]], "relaxed_in": "r²SCAN", "starting_structure": "a calculated one from the Open Quantum Materials Database"}, "ground_state": {"method": "r²SCAN", "program": "dft", "energy_above_hull_meV_per_atom": 13, "magnetic_order": "ferromagnetic", "kind_of_order_is_decided_in_this_method": false}, "notes_on_the_results": {"notes": ["Spin–orbit coupling is added to the collinear state by second variation. In r²SCAN the spin moments within atomic spheres are Y −0.06, Ni 0.51, Ru 0.23 μB.", "The crystal and its order are cubic, so to second order in the coupling no direction is favoured. The fourth-order constant that is left isn't calculated. In a metal it is usually some hundredths of a MJ/m³, but can be much more where an atom has a large orbital moment.", "The remaining notes are on the crystal's structure and ground state.", "The crystal lies 13 meV per atom above another structure of this formula, one from OQMD in space group P4/mmm.", "The magnetic order is undecided, since the lowest states are too close to rank with confidence."]}, "run_times": {"this_property": ["r²SCAN single point with force-theorem magnetic anisotropy (4 atoms, 8×8×8 k-mesh, spin-polarised): 32 s on 4 vCPUs (Intel Xeon)."]}}